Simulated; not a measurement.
{"formula": "RuRhPt2", "space_group": "P4mm", "property": "electric field gradients and quadrupole couplings", "method": {"name": "r²SCAN", "program": "dft", "known_error": "These runs use's own PAW data, which differ from the ground state's."}, "notes": ["The gradients are for atoms at rest. Vzz is the tensor's principal value of largest size. A coupling is the size of eQVzz/h, for the isotope's tabulated quadrupole moment Q (Stone, IAEA, INDC(NDS)-0833, 2021). A site's number counts its element's sites in the structure's order.", "Spin–orbit coupling is left out, which can move the gradients at and beside Pt. In our tests it moved some heavy elements' by next to nothing, and Bi's in Bi₂Se₃ by over half."], "caution": "Some of these results are doubtful; see the notes after them.", "values": {"sites": {"Ru": {"Vzz_1e21_V_per_m2": -1.91, "asymmetry": 0.0, "isotope": "101Ru", "quadrupole_coupling_size_MHz": 21.2, "highest_NQR_line_MHz": 6.37}, "Rh": {"Vzz_1e21_V_per_m2": -1.37, "asymmetry": 0.0}, "Pt1": {"Vzz_1e21_V_per_m2": 4.69, "asymmetry": 0.0, "Vzz_axis": "along c"}, "Pt2": {"Vzz_1e21_V_per_m2": 2.32, "asymmetry": 0.0, "Vzz_axis": "along c"}}}, "structure": {"cell": {"a": 2.716, "c": 7.829}, "sites": [["Ru", "1a", 0, 0, 0], ["Rh", "1b", 0.5, 0.5, 0.2274], ["Pt", "1a", 0, 0, 0.4847], ["Pt", "1b", 0.5, 0.5, 0.7527]], "relaxed_in": "r²SCAN", "starting_structure": "a calculated one from the Alexandria database"}, "ground_state": {"method": "r²SCAN", "program": "dft", "energy_above_hull_meV_per_atom": 0, "magnetic_order": "none"}, "notes_on_the_results": {"notes": ["By Löwdin's projections in the DFT code, Pt1's d orbitals hold 8.95 electrons, and dxy + dx²−y² − (dxz + dyz)/2 − dz² is −0.04, with z along the axis of Vzz; Pt2's d orbitals hold 8.88 electrons, and dxy + dx²−y² − (dxz + dyz)/2 − dz² is 0.00, with z along the axis of Vzz. These counts move charge from anions to cations, so they compare only between sites with like neighbours, and to about 0.03 electron. A positive imbalance makes Vzz more positive, but uneven p orbitals, which aren't counted, often outweigh it.", "The gradient at Pt1 and Pt2 is what is left of large parts that cancel.", "At Ru and Rh, a coarser mesh of k-points may change the gradient by up to a quarter, or by 0.04 × 10²¹ V/m² where it is small.", "We haven't compared a gradient at Pt1 and Pt2 with measurement, so the known error doesn't cover it."]}, "run_times": {"this_property": ["r²SCAN single point with electric field gradients (4 atoms, 16,820 k-points): 1.9 min on 4 vCPUs (Intel Xeon).", "r²SCAN single point with electric field gradients on a coarser k-mesh as a check (4 atoms, 6,776 k-points): 88 s on 4 vCPUs (Intel Xeon).", "r²SCAN single point (4 atoms, 3,468 k-points): 33 s on 4 vCPUs (AMD EPYC).", "Together these used 16 vCPU-minutes."]}}